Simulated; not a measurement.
{"formula": "MnFe14Ir", "space_group": "Cmmm", "property": "magnetic ground state among collinear orders", "method": {"name": "r²SCAN", "program": "dft", "known_error": "On metals of V to Ni other than oxides and halides in our tests, it told rightly whether a magnet has a net moment or is an antiferromagnet in 82 of 96, made strong magnets' net moments 14% too large on average, and gave moments to 13 of 22 that have no magnetic order. Its competing phases and elements may have used any of our builds. Put on one zero, their energies agreed within 0.13 meV per atom in nine of ten, but about one magnetic run in fifty ended in another state."}, "notes": ["The moments are spins alone, and a site's is that within a sphere whose radius is about 0.4 of its atom's shortest bond.", "A label such as Fe1 counts that element's sites, in the structure's order.", "The values with spin–orbit coupling rest on a further run, with no atom moved and the spins started along c. All the others leave it out.", "Moments that are too large can reverse the polarisation's sign, as they do in iron.", "r²SCAN puts the magnetic metals Cr, Fe and Co too low in energy beside many of their compounds, so one that has been made can seem unstable, most of all where that element is among its competing phases.", "In our tests r²SCAN made most magnetic metals' net moments too large, a few by over half. A weak moment can be several times too large, and even a large one may not be real.", "The magnetic orders were compared without spin–orbit coupling, which is strong on Ir, and can change which is lowest."], "caution": "Some of these results are doubtful; see the notes after them.", "values": {"magnetic_order": "ferromagnetic", "kind_of_order_is_decided_in_this_method": true, "net_moment_μB_per_formula_unit": 42.25, "magnetisation_T": 2.52, "site_moments_μB": {"Mn": 3.46, "Fe1": 2.75, "Fe2": 2.76, "Fe3": 2.92, "Fe4": 2.9, "Fe5": 2.84, "Fe6": 2.91, "Ir": 0.71}, "spin_polarisation_at_fermi_level_percent": -57, "with_spin_orbit": {"sizes_of_spin_moments_μB": {"Mn": 3.45, "Fe": {"from": 2.77, "to": 2.91}, "Ir": 0.66}, "net_spin_moment_μB_per_formula_unit": 42.23}, "without_it_on_the_same_k_points": {"sizes_of_spin_moments_μB": {"Mn": 3.46, "Fe": {"from": 2.77, "to": 2.91}, "Ir": 0.69}, "net_spin_moment_μB_per_formula_unit": 42.35}, "list_of_orders": [{"order": "parallel spins", "energy_meV_per_magnetic_atom": 0}, {"order": "Fe opposed to Mn (spins opposed in none of the Fe1–Fe6 pairs at 2.45 Å, none of the Fe2–Fe6 pairs at 2.45 Å, none of the Fe3–Fe5 pairs at 2.51 Å and all of the Fe3–Mn pairs at 2.52 Å)", "energy_meV_per_magnetic_atom": 13.0}, {"order": "spins opposed in none of the Fe1–Fe6 pairs at 2.45 Å, none of the Fe2–Fe6 pairs at 2.45 Å, half of the Fe3–Fe5 pairs at 2.51 Å and half of the Fe3–Mn pairs at 2.52 Å", "energy_meV_per_magnetic_atom": 58}, {"order": "spins opposed in all of the Fe1–Fe6 pairs at 2.45 Å, all of the Fe2–Fe6 pairs at 2.45 Å, none of the Fe3–Fe5 pairs at 2.51 Å and none of the Fe3–Mn pairs at 2.52 Å", "energy_meV_per_magnetic_atom": 186}]}, "structure": {"cell": {"a": 5.808, "b": 8.228, "c": 8.164}, "sites": [["Mn", "2a", 0, 0, 0], ["Fe", "2c", 0.5, 0, 0.5], ["Fe", "2d", 0, 0, 0.5], ["Fe", "4e", 0.25, 0.25, 0], ["Fe", "4f", 0.25, 0.25, 0.5], ["Fe", "8n", 0, 0.2463, 0.2501], ["Fe", "8o", 0.2507, 0, 0.2586], ["Ir", "2b", 0.5, 0, 0]], "relaxed_in": "r²SCAN", "starting_structure": "a calculated one from the Alexandria database"}, "ground_state": {"method": "r²SCAN", "program": "dft", "energy_above_hull_meV_per_atom": 40}, "notes_on_the_results": {"notes": ["By their coarse meshes of k-points, the list's energies can be several meV off.", "The polarisation is averaged over about 0.1 eV, and is negative since it favours the minority spin.", "This is the lowest state found from 35 collinear starts. The list's distances and energies, per Mn or Fe atom, are from rougher runs with fewer k-points, on the structure relaxed from parallel spins. With the two compared states relaxed and with the full k-points, the best other state lies 11.3 meV per Mn or Fe atom higher. The list leaves out further states, from +90 up."]}}